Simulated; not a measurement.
{"formula": "CaCuAg", "space_group": "P2_1/c", "property": "relaxed structure and formation energy", "method": {"name": "r²SCAN", "program": "dft", "known_error": "On alloys and other crystals with few anions or none in our tests, it missed measured formation enthalpies by 0.05 eV per atom and volumes by 1.5% on average. Its competing phases and elements may have used any of our builds. Put on one zero, their energies agreed within 0.13 meV per atom in nine of ten, but about one magnetic run in fifty ended in another state."}, "notes": ["A learned potential took the relaxation's first steps, and DFT finished it. No distortion of lower symmetry was looked for, except any that an order of spins or orbitals brings, so the crystal may be unstable against one.", "The hull is built from a list of measured and predicted phases of these elements, in the same method. Most of those were relaxed by a learned potential and then loosely by DFT, which in a few left the potential's cell as it was.", "In our tests the cohesive energies of 22 transition metals missed by 0.4 eV per atom on average, and a compound carries its elements' errors in proportion.", "The states at the Fermi level are averaged over about 0.1 eV.", "The formation energy is relative to fcc Ca, fcc Cu and fcc Ag.", "Our list of phases has no other structure of this formula, so none was compared."], "values": {"formation_energy_eV_per_atom": -0.176, "energy_above_hull_meV_per_atom": 49, "cohesive_energy_eV_per_atom": 3.12, "band_gap_eV": 0.0, "states_at_fermi_level_per_eV_per_atom": 0.43, "unenhanced_sommerfeld_coefficient_mJ_per_K2_per_mol_of_atoms": 1.02, "density_g_per_cm3": 5.71, "volume_Å3_per_atom": 20.52, "magnetic_order": "none", "dimensions_of_bonding": 3, "is_polar": false, "nearest_neighbours_Å": {"Cu–Cu": 2.42, "Cu–Ag": 2.61, "Ca–Cu": 3.01}, "neighbours": {"Ca": "5 Cu at 3.01 to 3.12 Å, 6 Ag at 3.13 to 3.36 Å and 4 Ca (2 at 3.69, 1 at 3.71 and 1 at 3.82 Å)", "Cu": "1 Cu at 2.42 Å, 3 Ag (1 at 2.61, 1 at 2.64 and 1 at 2.65 Å) and 5 Ca at 3.01 to 3.12 Å", "Ag": "3 Cu (1 at 2.61, 1 at 2.64 and 1 at 2.65 Å), 6 Ca at 3.13 to 3.36 Å and 3 Ag (1 at 3.17 and 2 at 3.20 Å) [distorted anticuboctahedron]"}, "lowest_mixture_of_other_formulas": [{"formula": "CaAg", "space_group": "Cmcm", "share_of_atoms": 0.4, "formation_energy_eV_per_atom": -0.306, "structure_is_from": "the Materials Project"}, {"formula": "CaCu5", "space_group": "P6/mmm", "share_of_atoms": 0.4, "formation_energy_eV_per_atom": -0.115, "structure_is_from": "the Materials Project"}, {"formula": "CaAg2", "space_group": "Imma", "share_of_atoms": 0.2, "formation_energy_eV_per_atom": -0.28, "structure_is_from": "the Materials Project"}], "energy_above_that_mixture_meV_per_atom": 49}, "structure": {"cell": {"a": 6.065, "b": 5.554, "c": 7.901, "beta": 112.29}, "sites": [["Ca", "4e", 0.194, 0.1163, 0.3757], ["Cu", "4e", 0.1803, 0.6126, 0.5256], ["Ag", "4e", 0.4044, 0.5992, 0.2967]], "relaxed_in": "r²SCAN", "before_relaxation": {"source": "a calculated one from the Alexandria database", "space_group": "P2_1/c", "cell": {"a": 6.201, "b": 5.599, "c": 7.92, "beta": 112.17}, "sites": [["Ca", "4e", 0.193, 0.1159, 0.3759], ["Cu", "4e", 0.1772, 0.6139, 0.5243], ["Ag", "4e", 0.4067, 0.5968, 0.2971]]}}, "notes_on_the_results": {"notes": ["No lower state came from starting with parallel or opposed spins."]}, "run_times": {"relaxation_and_ground_state": ["The learned potential PET-MAD, first guess at the structure, which DFT may not use (12 atoms): 15 s on 4 vCPUs (Intel Xeon).", "r²SCAN single point, 3 runs (12 atoms): from 10 s (36 k-points, spin-polarised) to 12 s (150 k-points, light settings) on 4 vCPUs (AMD EPYC), summing to 33 s.", "r²SCAN single point, 9 runs: from 12 s (12 atoms, 150 k-points, spin-polarised, light settings) to 25 s (24 atoms, 80 k-points, spin-polarised, light settings) on 16 vCPUs (AMD EPYC), summing to 2.6 min.", "r²SCAN relaxation (12 atoms, 160 k-points, 5 steps): 10 s on 16 vCPUs (AMD EPYC).", "r²SCAN single point with band energies (12 atoms, 180 k-points, bands at 272 k-points): 22 s on 16 vCPUs (AMD EPYC).", "Together these used 53 vCPU-minutes."]}}